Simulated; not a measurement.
{"film": "amorphous In–Ga oxide (In:Ga = 3:1)", "defect": "an oxygen vacancy", "method": "Plane-wave PAW DFT in VASP 6.6.1, with the potentials In_d, Ga_d_GW, Zn, O and H, at 450 eV, in a periodic amorphous cell of about 72 metal atoms, made self-consistent at the one k-point (¼, ¼, ¼). Each run begins with a rough one in PBEsol, which in a charged cell gives a BRMIX warning, as it starts from neutral atoms. Every run is a single point at a structure that r²SCAN relaxed in our DFT code, in a cell that a learned potential had quenched. A defect's structure is a minimum from a search about one site. It needn't be the lowest there, nor its charge the stable one. The cell has one defect for about 100 O, and a uniform background cancels any charge. Its O are matched to the perfect film's by the least movement, which also names any vacant site, and a distance from the defect is from the nearest of that site and its H. r²SCAN and LAK are meta-GGAs, and HSE06 is a screened hybrid. A quadrupole coupling, as NMR sees it, is C_Q = eQV_zz/h, where V_zz is the largest principal value in size of the electric field gradient at the nucleus, with the atoms at rest and no spin. η is that tensor's asymmetry, from 0 to 1, and near 1 the sign of C_Q means little. Q is 2.85783 for ²H, −25.58 for ¹⁷O, 772 for ¹¹⁵In, 107 for ⁷¹Ga and 122 for ⁶⁷Zn, in mb (Pyykkö, Mol. Phys. 116, 1328, 2018), the last good to 8%. The cores are frozen, so their polarisation is left out. The atoms described are any H, any hydroxyl's O, the nearest metal to any H on metal and, where electrons are trapped, the nearby metal or pair of metals whose spheres gain most s electrons in r²SCAN. Beside an H, those must also match the metals that hold the electrons in our DFT code. If that leaves no O or no metal, the most changed one is added, which is that within 4 Å whose 1s level the defect moves most, up or down. In, Ga and Zn count as bonded to O within 2.65, 2.35 and 2.5 Å, and to H within 2.45, 2.2 and 2.25, and H to O within 1.3.", "film's_making": "The film is modelled by 8 cubic, periodic and stoichiometric cells of 180 atoms, with no surface and no hydrogen of their own. A learned potential cooled each from a melt, at 10 K/ps from 1,900 to 700 K, at no pressure. r²SCAN relaxed the cells to zero pressure, though a cube keeps a shear stress of about 1 GPa, and aged them: it put a vacancy (neutral, and +2) or a proton at each O, or a hydride beside each metal atom, relaxed, undid that and relaxed again, and kept any form that was over 0.04 eV lower with no O–O or metal–metal bond. A wider search can still find lower ones. A sputtered or ALD film isn't made so, and its structure may differ.", "known_errors": "Against PySCF's r²SCAN with all electrons in 11 small molecules, the gradients at In, Ga and Zn were on average 10 to 12% too small with the usual potentials, and 2 to 4% with semicore ones, which free the next s and p shells. With either they were about 4% too small at O, and 3% too large at H. In four cells of amorphous InGaZnO₄, semicore potentials raised In's by 10%, Ga's by 9% and Zn's by 4%. No value here is corrected for that. In five defects' cells with the usual potentials, a cutoff of 600 eV or four k-points moved an element's in r²SCAN by under 1% on average. No larger cell was tried, and no second code has repeated a film.", "lab_check": "Against seven measured couplings of Zn, Ga and O in crystalline oxides and hydroxides, r²SCAN's median miss was 20%, which misses our bar of 15%, LAK's 20% and HSE06's 18%. r²SCAN's were 20 to 26% too small at three Ga, 43% at the one Zn, and up to 17% too large at three O. With semicore potentials, which we tried afterwards, its median miss was 18%. We found none at In or H, or in a film.", "series": "Quadrupole couplings: oxygen vacancies in amorphous In–Ga oxide (In:Ga = 3:1)", "cell": {"name": "cell 2, site 144", "atoms_with_no_defect": "In54 Ga18 O108", "side_Å": 13.36, "film's_density_g/cm³": 6.51}, "charge": "0", "metals_about_the_vacant_site_in_the_perfect_film": "In3Ga", "atoms_within_4_Å_of_the_defect_or_described_below,_by_their_numbers_in_this_cell,_xyz_in_Å": "the vacant site: 0.00 0.00 0.00; In 8: 1.45 -1.18 0.39; In 33: -1.18 -1.76 -0.61; In 13: -0.86 2.24 0.80; O 112: -1.48 1.99 -1.17; O 89: 2.75 0.51 -0.36; O 146: 0.97 2.80 -0.58; Ga 66: 2.07 1.69 -1.60; O 98: -2.86 -0.62 -1.26; O 159: 1.23 0.71 -2.85; O 93: 0.35 2.04 2.44; O 78: -2.27 -1.57 1.62; O 139: 0.74 -2.99 1.12; O 133: 2.37 -1.91 -1.50; O 109: 0.54 -0.92 3.28; Ga 62: -2.66 0.99 -2.11; O 104: -0.58 -2.15 -2.79; O 111: -2.81 1.82 1.42; O 150: 3.02 -0.84 2.03; Ga 65: -0.04 0.77 3.74; In 3: 1.36 -1.30 -3.38; In 10: -0.90 -2.36 3.07", "about_this_form": ["In r²SCAN this form's highest filled level lies over the conduction edge or within 0.3 eV of it, so in a larger cell the band may take its electrons.", "The film doesn't go back once this defect is undone, so its changes include a lasting rearrangement."], "nuclei": [{"nucleus": "¹⁷O of atom 139", "is": "the most changed O within 4 Å", "neighbours_(and_how_many_O_each_metal_has)": "In at 2.08 Å (4 O), In at 2.09 Å (5 O), In at 2.63 Å (6 O)", "from_the_defect_Å": 3.28, "in_the_perfect_film": "In at 2.07 Å (6 O), In at 2.23 Å (6 O), In at 2.34 Å (6 O), In at 2.60 Å (6 O)", "moved_from_there_Å": 0.6, "in_the_perfect_film_in_r²SCAN": {"C_Q_MHz": 2.93, "η": 0.99}, "C_Q_MHz": {"r²SCAN": 4.33, "LAK": 3.97, "HSE06": 4.59}, "η": {"r²SCAN": 0.48, "LAK": 0.46, "HSE06": 0.46}}, {"nucleus": "¹¹⁵In of atom 33", "is": "a metal with a share of the trapped electrons", "neighbours": "O at 2.13, 2.21, 2.29 and 2.49 Å; nearest metal In at 2.88 Å", "from_the_defect_Å": 2.21, "in_the_perfect_film": "O at 2.17, 2.18, 2.19, 2.20, 2.33 and 2.34 Å; nearest metal In at 3.24 Å", "moved_from_there_Å": 0.12, "s_electrons_gained_in_r²SCAN": 0.16, "in_the_perfect_film_in_r²SCAN": {"C_Q_MHz": -66, "η": 0.83}, "C_Q_MHz": {"r²SCAN": -260, "LAK": -270, "HSE06": -282}, "η": {"r²SCAN": 0.07, "LAK": 0.07, "HSE06": 0.07}}, {"nucleus": "¹¹⁵In of atom 8", "is": "a metal with a share of the trapped electrons", "neighbours": "O at 2.08, 2.22, 2.26 and 2.29 Å; nearest metal In at 2.88 Å", "from_the_defect_Å": 1.91, "in_the_perfect_film": "O at 2.07, 2.19, 2.20, 2.21, 2.31 and 2.49 Å; nearest metal Ga at 2.93 Å", "moved_from_there_Å": 0.44, "s_electrons_gained_in_r²SCAN": 0.09, "in_the_perfect_film_in_r²SCAN": {"C_Q_MHz": -288, "η": 0.79}, "C_Q_MHz": {"r²SCAN": -220, "LAK": -208, "HSE06": -229}, "η": {"r²SCAN": 0.85, "LAK": 0.98, "HSE06": 0.92}}], "other_atoms_within_4_Å": {"columns": "the atom (and its neighbours), its distance from the defect in Å, C_Q in MHz in the perfect film in r²SCAN, the same here in r²SCAN, LAK and HSE06, and η here in r²SCAN", "rows": ["In 13 (5 O, was 6 O) 2.53 304 286 282 302 0.94", "O 112 (In2Ga) 2.74 5.04 5.58 5.15 5.84 0.81", "O 89 (In3Ga) 2.82 -2.29 -2.73 -2.63 -2.83 0.48", "O 146 (In3Ga) 3.02 2.75 -2.86 -2.76 -2.92 0.75", "Ga 66 (4 O) 3.11 -18.9 16.1 16.2 16.8 0.80", "O 98 (In2Ga) 3.19 4.60 4.68 4.30 4.89 0.58", "O 159 (In2Ga) 3.19 4.65 5.00 4.60 5.27 0.80", "O 93 (InGa2) 3.20 5.62 5.67 5.27 5.94 0.43", "O 78 (In4) 3.20 -2.90 -2.81 -2.68 -2.95 0.27", "O 133 (In4) 3.39 -2.63 -2.03 -1.97 -2.17 0.48", "O 109 (In2Ga, was In3Ga) 3.45 -2.38 4.40 4.12 4.66 0.50", "Ga 62 (4 O) 3.54 13.9 17.0 17.3 17.9 0.44", "O 104 (In4, was In3) 3.57 -3.68 2.16 1.98 2.22 0.91", "O 111 (In3) 3.64 4.36 4.19 3.82 4.42 0.87", "O 150 (In4) 3.74 -2.34 2.29 2.19 2.39 0.93", "Ga 65 (4 O) 3.82 -11.2 -8.7 -8.6 -9.0 0.40", "In 3 (6 O, was 5 O) 3.87 -273 220 218 232 0.99", "In 10 (6 O) 3.98 -73 177 175 -184 1.00"]}, "run_times": ["r²SCAN ground state, with core levels and field gradients, in VASP, 2 runs (179 to 180 atoms): 655 to 739 s each on 16 vCPUs (AMD EPYC, Intel Xeon).", "LAK ground state, with core levels and field gradients, in VASP (179 atoms): 858 s on 16 vCPUs (AMD EPYC).", "HSE06 ground state, with core levels and field gradients, in VASP (179 atoms): 4,213 s on 16 vCPUs (Intel Xeon)."]}